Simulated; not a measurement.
{"formula": "CuO", "space_group": "P4_2/mmc", "property": "surface energy and band edges", "of": {"face": "(1 1 2)", "termination": "CuO, with CuO at 1.60 Å beneath it as cut"}, "method": {"name": "r²SCAN on a slab, with HSE06 for the band edges that are marked so", "program": "dft", "known_error": "Magnets with a gap are untested, and on ten faces of other crystals ionisation energies were on average 0.8 eV too low in r²SCAN and 0.4 eV off in HSE06, and up to 1.7 and 1.1 too low."}, "notes": ["The slab was started in the crystal's magnetic order, and no other was tried at the face.", "The moments are sizes, for each element's outermost atoms, however deep those lie. Each is within a sphere whose radius is about 0.4 of its atom's shortest bond, so a change in that bond at the face changes the value by that alone.", "The cut breaks 14.9 Cu–O (1.94 Å) bonds per nm², besides 14.9 Cu–Cu (2.89 Å) contacts, for the two new faces together.", "The slab's atoms weren't shaken in DFT, so any distortion that orders the orbitals at the face may have been missed. In our tests with a U on six faces whose ions have a choice of orbitals, shaking lowered two surface energies, by 12 and 23%.", "The slab is bare and stoichiometric. A learned potential (PET-OMat) chose its cut and starting positions, from which r²SCAN relaxed it, with its middle held. A reconstruction may have been missed.", "The remaining notes are on the crystal's structure and ground state.", "r²SCAN binds monovalent Cu in oxides too weakly against divalent Cu and the metal, by about 0.1 eV for each Cu atom in our test against measurement. So it makes Cu₂O unstable against CuO and Cu, though the real one is stable.", "r²SCAN can choose the wrong magnetic order, or give one to a crystal that really has none."], "caution": "Some of these results are doubtful; see the notes after them.", "values": {"surface_energy_J_per_m2": 1.17, "ionisation_energy_eV": 5.14, "electron_affinity_eV": 4.74, "ionisation_energy_hse06_eV": 5.82, "electron_affinity_hse06_eV": 3.11, "gap_at_face_eV": 0.4, "tensile_surface_stress_averaged_over_directions_N_per_m": 0.7, "outer_atoms_move_out_from_slab_middle_A": {"Cu": -0.13, "O": -0.04}, "moment_within_spheres_of_topmost_atoms_μB": {"Cu": 0.51}, "their_moment_within_spheres_in_the_crystal_μB": {"Cu": 0.58}}, "measured": ["Measured on CuO (monoclinic, C2/c): ionisation energy 5.42 eV.", "Measured on CuO (C2/c): ionisation energy 5.34 eV (photoemission threshold)."], "structure": {"cell": {"a": 2.894, "c": 5.141}, "sites": [["Cu", "2c", 0, 0.5, 0], ["O", "2e", 0, 0, 0.25]], "relaxed_in": "r²SCAN", "starting_structure": "a calculated one from the Alexandria database", "slab": {"atoms": 88, "thickness_A": 17.6, "surface_cell": {"a": 4.09, "b": 13.14, "gamma": 90.0}}}, "ground_state": {"method": "r²SCAN", "program": "dft", "energy_above_hull_meV_per_atom": 9, "magnetic_order": "antiferromagnetic"}, "notes_on_the_results": {"notes": ["Those differ slightly, which adds to the error of any difference between the runs, and can by itself fail a check.", "HSE06 changes the step in potential across the face by 0.4 eV, far more than usual, so its band edges are less sure.", "The remaining notes are on the crystal's structure and ground state.", "The crystal's relaxation began in space group Cccm with 4 atoms in the primitive cell, and ended within 0.03 Å of the higher symmetry of space group P4_2/mmc.", "The crystal lies 9 meV per atom above another structure of this formula, one from the Materials Project in space group C2/c. That structure was calculated in its measured magnetic order, which our search of orders doesn't reach.", "Without a U, the gap in r²SCAN of a compound with moments on an open d shell can be several times too narrow."]}, "run_times": {"this_property": ["The learned potential PET-OMat, first guess at the structure, which DFT may not use (8 atoms): 9 s on 4 vCPUs (AMD EPYC).", "The learned potential PET-OMat, screening and relaxations of candidate slabs, 3 runs (at most 96 atoms): from 35 s (1 face) to 4.2 min (12 faces) on 16 vCPUs (AMD EPYC), summing to 6.2 min.", "r²SCAN relaxation in a fixed cell, 6 runs (spin-polarised, cell with vacuum): from 35 s (40 atoms, 16 k-points, 5 steps) to 12 min (96 atoms, 28 k-points, 5 steps) on 16 vCPUs (AMD EPYC), summing to 24 min.", "r²SCAN single point, 13 runs (spin-polarised): from 15 s (8 atoms, 375 k-points) to 20 min (96 atoms, 50 k-points, cell with vacuum) on 16 vCPUs, summing to 52 min.", "r²SCAN single point, 2 runs (8 atoms, spin-polarised): 20 s (441 k-points) and 24 s (350 k-points) on 4 vCPUs (AMD EPYC).", "r²SCAN single point with band energies, 2 runs (spin-polarised, cell with vacuum): 3.8 min (56 atoms, 25 k-points, bands at 38 k-points) and 4.2 min (88 atoms, 21 k-points, bands at 21 k-points) on 16 vCPUs (AMD EPYC).", "r²SCAN single point with band energies, 2 runs (8 atoms, bands at 1 k-point, spin-polarised): 7 s (75 k-points) and 11 s (243 k-points) on 4 vCPUs (AMD EPYC).", "HSE06 single point with band energies (8 atoms, 75 k-points, bands at 6 k-points, spin-polarised): 22 s on 16 vCPUs (AMD EPYC).", "HSE06 single point, 2 runs (spin-polarised, cell with vacuum): 2.9 min (40 atoms, 9 k-points) and 8.0 min (56 atoms, 8 k-points) on 16 vCPUs (AMD EPYC).", "HSE06 single point (64 atoms, 8 k-points, spin-polarised, cell with vacuum): 8.8 min on 32 vCPUs (AMD EPYC).", "r²SCAN relaxation in a fixed cell, with its SCF unconverged (64 atoms, 8 k-points, spin-polarised, cell with vacuum, 4 steps): 43 min on 16 vCPUs (AMD EPYC).", "r²SCAN relaxation in a fixed cell (64 atoms, 8 k-points, spin-polarised, cell with vacuum, 10 steps): 2.3 h on 32 vCPUs (AMD EPYC).", "Together these used 117 vCPU-hours.", "These runs were for 3 cuts of its faces together."]}}